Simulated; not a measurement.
{"formula": "Ba3Ag4Ga2", "space_group": "C2/m", "property": "Bader charges", "method": {"name": "r²SCAN, with Bader's analysis of the density", "program": "our DFT code", "known_error": "In our tests on over 100 crystals, our DFT code's and VASP's mean charges of an element differed by 0.01 e in the median, and by about 0.3 e at most, in perchlorates, where our DFT code's match a calculation with all the electrons."}, "notes": ["A Bader charge is not an oxidation state: in a salt it's usually smaller, and in an alloy it also counts how the atoms share the space.", "Our own script averages the atoms' charges, and gives any maximum of the density on a bond between two like atoms of a non-metal or metalloid to those atoms.", "Electrons between the atoms, as in an electride, count as an atom's unless the density has a maximum there."], "caution": "The crystal's structure or ground state is in some doubt; see the notes after the results.", "structure": {"cell": {"a": 12.277, "b": 4.734, "c": 9.369, "beta": 100.77}, "sites": [["Ba", "2a", 0, 0, 0], ["Ba", "4i", 0.3298, 0, 0.333], ["Ag", "4i", 0.0571, 0, 0.3825], ["Ag", "4i", 0.2834, 0, 0.9358], ["Ga", "4i", 0.3955, 0, 0.7176]], "relaxed_in": "r²SCAN", "starting_structure": "a calculated one from the Alexandria database"}, "values": {"mean_charges_e": {"Ba": 1.25, "Ag": -0.69, "Ga": -0.5}, "mean_basin_volumes_Å3": {"Ba": 29.5, "Ag": 30.4, "Ga": 28.7}}, "ground_state": {"method": "r²SCAN", "program": "our DFT code", "energy_above_hull_meV_per_atom": 72, "magnetic_order": "ferromagnetic", "kind_of_order_is_decided_in_this_method": false}, "notes_on_the_results": {"notes": ["The remaining notes are on the crystal's structure and ground state.", "The magnetic order is undecided, since a rougher run with opposed spins, which are slight within the atomic spheres, ended near or below parallel spins and wasn't followed up. DFT often gives a metal weak moments that the real one lacks, so this one's may not be real."]}, "run_times": {"this_property": ["Our DFT code, r²SCAN single point with Bader charges, 2 runs (9 atoms, 384 k-points, spin-polarised): 74 to 93 s each on 16 vCPUs (AMD EPYC)."]}}